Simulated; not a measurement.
{"formula": "CaZn", "space_group": "Cmcm", "property": "orbital make-up of the electronic states", "method": {"name": "r²SCAN, with Löwdin's projections of the states", "program": "our DFT code", "known_error": "In our tests on 61 crystals, our DFT code and VASP agreed within 0.05 eV on a centre and 1 point on a share nine times in ten, but another choice of orbitals often changes a share by 10 to 60% of itself, and typically moves a centre by 0.1 eV, or by 0.3 for an early metal's d and 0.7 for a metal's p."}, "notes": ["Our DFT code projects the states on free atoms' orbitals, made orthogonal by Löwdin's method, and our own script averages over energy, so counts and shares are approximate.", "A shell's centre is the mean energy of the middle 80% of its filled states, over all its element's atoms, and its marks are the means around their 10% and 90% points. Its count includes its share of the bonds, so a formally empty shell has one too.", "In our tests against measurement (in arXiv:1505.05245 and arXiv:2007.11150), r²SCAN put the d states of Zn and Cd 1.6 to 3.2 eV too high.", "Energies are from the Fermi level, and states are counted down to −17 eV. A shell may have gaps between its marks, so its centre is a mean and needn't be a level. Weight in a distant band can pull a mark far out, and the centre too.", "Densities of states are of both spins, and are converged to about 5%, except beside narrow peaks and in dips. Those at the Fermi level are averaged over about 0.1 eV, so beside a steep edge they take in its tail.", "The empty d shell of Ca is projected on for the shares, and not for the counts.", "The d shell of Ca is wide enough to take in part of the neighbours' states, so its weight at the Fermi level can be too high."], "caution": "Some of these results are doubtful; see the notes after them.", "structure": {"cell": {"a": 4.216, "b": 11.246, "c": 4.41}, "sites": [["Ca", "4c", 0, 0.1453, 0.25], ["Zn", "4c", 0, 0.4392, 0.25]], "relaxed_in": "r²SCAN", "starting_structure": "a calculated one from the Materials Project"}, "values": {"filled_shells": {"Zn 3d": {"electrons_per_atom": 10.0, "centre_eV": -7.34, "lower_mark_eV": -7.7, "upper_mark_eV": -7.0}}, "states_at_the_fermi_level_per_eV_per_atom": 0.75, "mean_states_per_eV_per_atom_in_ranges_from_the_fermi_level": {"−1.5 to 0 eV": 0.51, "−0.3 to 0 eV": 0.7, "0 to 0.3 eV": 0.8, "0 to 1.5 eV": 0.77}, "shares_at_the_fermi_level_percent": {"Ca 3d": 49, "the rest": 50}, "states_at_the_fermi_level_per_eV_per_atom_of_its_element": {"Ca 3d": 0.74, "Zn 3d": 0.005}}, "ground_state": {"method": "r²SCAN", "program": "our DFT code", "energy_above_hull_meV_per_atom": 0, "magnetic_order": "none"}, "notes_on_the_results": {"notes": ["Within 1.5 eV of the Fermi level the density of states, per eV and atom and averaged over about 0.1 eV, is highest (0.91) at +1.10 eV. Within 1.5 eV of the Fermi level it is lowest (0.34) at −1.35 eV.", "The rest of the states lies in shells that aren't named, such as most elements' outer s, or in no orbital, as between the atoms. At the Fermi level it is so large that the named shells are a poor description. Most metals' empty p shells aren't projected on, so their neighbours' counts and shares take in part of that weight."]}, "run_times": {"this_property": ["Our DFT code, r²SCAN single point with density of states, 2 runs (4 atoms, 648 k-points, 4,335-point k-mesh for the density of states): 7 s each on 16 vCPUs (AMD EPYC).", "Of these, the runs added for the analysis of the shells used 1.9 vCPU-minutes.", "Of these, the runs added for the analysis of the Fermi level used 1.9 vCPU-minutes."]}}